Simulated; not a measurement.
{"formula": "Sr4AsCl5", "space_group": "C2/m", "property": "electric field gradients and quadrupole couplings", "method": {"name": "r²SCAN+rVV10", "program": "dft", "known_error": "In our tests on 74 crystals, 83 quadrupole couplings of various elements lay typically 10% from the measured ones, and within 25% four times in five, though small ones can be far off."}, "notes": ["The gradients are for atoms at rest. Vzz is the tensor's principal value of largest size. A coupling is the size of eQVzz/h, for the isotope's tabulated quadrupole moment Q (Stone, IAEA, INDC(NDS)-0833, 2021). A site's number counts its element's sites in the structure's order.", "The remaining notes are on the crystal's structure and ground state.", "The gap of a halide in r²SCAN+rVV10 is typically 25 to 35% too narrow, by our tests."], "caution": "Some of these results are doubtful; see the notes after them.", "values": {"sites": {"Sr1": {"Vzz_1e21_V_per_m2": 3.55, "asymmetry": 0.89, "isotope": "87Sr", "quadrupole_coupling_size_MHz": 26.2, "highest_NQR_line_MHz": 4.07}, "Sr2": {"Vzz_1e21_V_per_m2": 6.03, "asymmetry": 0.4, "isotope": "87Sr", "quadrupole_coupling_size_MHz": 44.4, "highest_NQR_line_MHz": 7.31}, "As": {"Vzz_1e21_V_per_m2": -2.18, "asymmetry": 0.8, "isotope": "75As", "quadrupole_coupling_size_MHz": 16.4, "highest_NQR_line_MHz": 9.04}, "Cl1": {"Vzz_1e21_V_per_m2": 2.84, "asymmetry": 0.8, "Vzz_axis": "along b", "isotope": "35Cl", "quadrupole_coupling_size_MHz": 5.61, "highest_NQR_line_MHz": 3.09}, "Cl2": {"Vzz_1e21_V_per_m2": -0.93, "asymmetry": 0.95, "Vzz_axis": "at 71° to its shortest bond (to Sr)", "isotope": "35Cl", "quadrupole_coupling_size_MHz": 1.84, "highest_NQR_line_MHz": 1.05}, "Cl3": {"Vzz_1e21_V_per_m2": 1.59, "asymmetry": 0.93, "Vzz_axis": "along c", "isotope": "35Cl", "quadrupole_coupling_size_MHz": 3.15, "highest_NQR_line_MHz": 1.79}}}, "structure": {"cell": {"a": 18.401, "b": 4.454, "c": 7.586, "beta": 96.84}, "sites": [["Sr", "4i", 0.1473, 0, 0.8501], ["Sr", "4i", 0.4476, 0, 0.7351], ["As", "2a", 0, 0, 0], ["Cl", "2c", 0, 0, 0.5], ["Cl", "4i", 0.31, 0, 0.8923], ["Cl", "4i", 0.3505, 0, 0.3909]], "relaxed_in": "r²SCAN+rVV10", "starting_structure": "a calculated one from the Alexandria database"}, "ground_state": {"method": "r²SCAN+rVV10", "program": "dft", "energy_above_hull_meV_per_atom": 48, "magnetic_order": "none"}, "notes_on_the_results": {"notes": ["By Löwdin's projections, Cl1's p orbital along the axis of Vzz holds 1.80 electrons, and the two across it 1.84 each on average; Cl2's p orbital along the axis of Vzz holds 1.84 electrons, and the two across it 1.82 each on average; Cl3's p orbital along the axis of Vzz holds 1.82 electrons, and the two across it 1.84 each on average. These counts move charge from anions to cations, so they compare only between sites with like neighbours, and to about 0.03 electron. In our tests an imbalance of under 0.2 electron followed the gradient poorly.", "Where the asymmetry is near 1, Vzz's sign and axis say little."]}, "run_times": {"this_property": ["r²SCAN+rVV10 single point with electric field gradients (10 atoms, 144 k-points): 10 s on 16 vCPUs (Intel Xeon).", "r²SCAN+rVV10 single point (10 atoms, 144 k-points): 10 s on 16 vCPUs (Intel Xeon).", "Together these used 5.3 vCPU-minutes."]}}